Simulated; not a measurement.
{"material": "Cmmm Ta₅B₆(010) on Fm-3m ZrN(100)", "family": "joints between two conductors", "design": {"substrate": "ZrN", "film": "Ta5B6", "fit": 1}, "method": "One abrupt interface between two stoichiometric slabs in vacuum, at 0 K, with the film strained to the substrate. Indices are on the axes of each space group's standard setting. Each crystal was relaxed beforehand in r²SCAN+rVV10 in VASP. The learned potential PET-MAD ranked its faces and endings, and with D3 chose the arrangement, and but for magnetic metals and some other magnets set the film's thinning and inner displacements and each slab's far face, which DFT holds as they are. r²SCAN+rVV10 in our DFT code (PAW, 480 eV, dipole correction) relaxed up to 6 Å on each side of the interface, and the same atoms of each slab alone, for up to three pairs of endings. The values are those of the pair with the highest work of separation less the cost of its two cuts, which is the potential's less what the bare slabs gain in DFT. A further search with PET-MAD and D3 then tried Ta₅B₆(010) with further endings. Its best pair of endings was relaxed in the same way, with its next if that was within 0.5 J/m², unless the potential put them over 1.5 J/m² behind the first search's best. They're ranked against single points of the first search's leading pair on that build, whose relaxed bare substrate they use where they share it. In that ranking the cuts' costs are from the bare slabs' DFT energies. Any lead of under 0.4 J/m² then counts as a tie, as does one against a further pair that rests on the cost of a slab whose two faces are unlike.", "check_against_measurements": {"summary": "The works were compared with published values for 30 pairs. The 6 pairs of solid elements, whose values rest on estimated surface energies, were 0.27 J/m² off (root mean square), but the 24 of a metal on a carbide, nitride or boride, mostly measured as liquid drops and then raised by 28% (the median by which the solid metals' calculated surface energies exceed their liquids' measured surface tensions), were 1.3 J/m² too high on average, and their differences hardly beat predicting none (1.15 against 1.26 J/m²). The work functions of 41 faces, nearly all of elements, were 0.31 eV off, and 0.11 eV too low on average. Works between other compounds, and the distance, are unchecked. About a fifth of the library was added after this comparison: most of its magnets, ordered alloys and semimetals, every crystal of over 24 atoms, and those with Pr, Nd or a noble gas.", "properties": {"work of separation": {"bar": "missed, with an error in a change of 1.18 J/m², against a bar of 0.45 and 1.44 for predicting no change", "least_change_taken_as_resolved": "1.45 J/m²"}, "contact potential": {"bar": "missed, with an error in a change of 0.41 eV, against a bar of 0.30 and 0.82 for predicting no change", "least_change_taken_as_resolved": "0.45 eV"}}}, "warnings": ["Nothing tests how far the two crystals would react in time, or whether this interface could be grown. Other faces, endings or oxygen contents can give very different values."], "caution": "Some of these results are doubtful; see the notes after them.", "substrate": {"formula": "ZrN", "space_group": "Fm-3m", "lattice_lengths_A": [4.58, 4.58, 4.58], "face": "(100)", "cells_in_the_ending": 1, "outer_planes_before_relaxing": "ZrN, ZrN at 2.3 Å", "on_the_relaxed_bare_face": "each element's outermost atom lies at a depth of 0.0 Å for N and 0.2 Å for Zr", "bare_work_function_eV": 2.18}, "film": {"formula": "Ta5B6", "space_group": "Cmmm", "lattice_lengths_A": [3.14, 22.601, 3.281], "face": "(010)", "cells_in_the_ending": 1, "outer_planes_before_relaxing": "Ta, B at 0.7 Å, B at 1.8 Å, Ta at 2.5 Å", "on_the_relaxed_bare_face": "each element's outermost atom lies at a depth of 0.0 Å for Ta and 0.7 Å for B", "note": "The lattice lengths are the unstrained crystal's, and the bare levels the strained film's.", "bare_work_function_eV": 4.22}, "fit": "1 cell of Ta₅B₆(010) on 1 of ZrN(100), with [001] along [011], in 10.5 Å² and 34 atoms; the film is strained by +3.1% and −1.3% in the plane and −0.2% along its normal", "values": {"work_of_separation_J_per_m2": 6.16, "shortest_distance_across_A": 2.18, "contact_potential_eV": 2.05}, "standard_errors": {"work_of_separation_J_per_m2": 0.06}, "definitions": {"work_of_separation_J_per_m2": "The energy to part the interface into two relaxed slabs, with the film still strained.", "shortest_distance_across_A": "The shortest distance between an atom of the substrate and one of the film.", "contact_potential_eV": "The film's work function less the substrate's, on the bare faces that join.", "standard_errors": "Rough allowances for tied endings, a field in a slab, charge in r²SCAN's bands or a semimetal's gap on the k-mesh. They aren't statistical, and leave out the method's own error."}, "search": ["the learned potential PET-MAD, with D3's dispersion, relaxed 30 placings of 3 pairs of endings in its first search and 32 more in its further one, and has a work of separation of 5.70 J/m² for the reported placing", "ZrN ends, before relaxing and in one cell of its face, in ZrN, ZrN at 2.3 Å", "Ta₅B₆ ends, before relaxing and in one cell of its face, in Ta, B at 0.7 Å, B at 1.8 Å, Ta at 2.5 Å"], "other_endings": ["in the same DFT with Ta₅B₆ ending in Ta, B at 0.7 Å, B at 1.7 Å, Ta at 2.6 Å, which ranks 0.12 J/m² behind: contact potential +2.04 eV and work of separation 6.05 J/m², with a bare work function of 4.22 eV for Ta₅B₆ and Ta–N nearest across (its joined cell's furthest atom, of Zr, moved 0.09 Å)", "in the same functional, on the earlier build, with Ta₅B₆ ending in B, Ta at 0.7 Å, Ta at 2.5 Å, which ranks 1.18 J/m² behind: contact potential +2.80 eV and work of separation 4.28 J/m², with a bare work function of 4.98 eV for Ta₅B₆ and B–Zr nearest across (its joined cell's furthest atom, of Ta, moved 0.37 Å)", "in the same functional, on the earlier build, with Ta₅B₆ ending in B, Ta at 0.7 Å, Ta at 2.5 Å, in a second arrangement of those planes, which ranks 1.44 J/m² behind: contact potential +2.75 eV and work of separation 4.18 J/m², with a bare work function of 4.93 eV for Ta₅B₆ and B–Zr nearest across (its joined cell's furthest atom, of B, moved 0.37 Å)", "in the same functional, on the earlier build, with Ta₅B₆ ending in B, Ta at 0.9 Å, B at 1.8 Å, B at 2.8 Å, which ranks 2.21 J/m² behind: contact potential +3.24 eV and work of separation 3.45 J/m², with a bare work function of 5.42 eV for Ta₅B₆ and B–Zr nearest across (its joined cell's furthest atom, of Zr, moved 0.43 Å)"], "bonding": "shortest distance across 2.18 Å (Ta–N, the film's atom first); contacts within 1.17 times their covalent radii and 0.7 Å of both atoms' shortest: Ta–N 9.5 per nm² at 2.18 Å, B–Zr 9.5 per nm² at 2.67 Å", "structure": {"cell_A": [[3.239, 0.0, 0.0], [0.0, 3.239, 0.0], [0.0, 0.0, 48.0]], "symbols": "Zr N Zr N Zr N Zr N Zr N Zr N Ta B B Ta B B Ta Ta B B Ta Ta B B Ta B B Ta Ta B B Ta", "substrate_atoms": 12, "positions_from_the_learned_potential_A": [[1.62, 1.62, 7.06], [0.0, 0.0, 6.86], [3.24, 3.24, 9.25], [1.62, 1.62, 9.22], [1.62, 1.62, 11.53], [3.24, -0.0, 11.53], [0.0, 0.0, 13.82], [1.62, 1.62, 13.82], [1.62, 1.62, 16.09], [0.01, 0.0, 16.13], [0.01, 0.0, 18.46], [1.63, 1.62, 18.33], [0.01, 0.0, 41.14], [1.63, 1.62, 40.45], [1.63, 0.01, 39.49], [0.01, 1.62, 38.58], [1.63, 0.01, 37.71], [1.63, 1.62, 36.73], [0.01, 0.01, 36.02], [1.63, 1.62, 34.22], [0.01, 0.01, 33.5], [0.01, 1.62, 32.42], [1.63, 0.01, 31.71], [0.01, 1.63, 29.91], [1.63, 0.01, 29.19], [1.63, 1.62, 28.21], [0.01, 0.01, 27.32], [1.63, 1.63, 26.43], [1.63, 0.0, 25.45], [0.01, 1.63, 24.75], [1.63, 0.0, 22.94], [0.01, 1.62, 22.25], [0.01, 0.01, 21.15], [1.63, 1.62, 20.49]], "relaxed_positions_A": [[1.62, 1.62, 7.06], [0.0, 0.0, 6.86], [3.24, 3.24, 9.25], [1.62, 1.62, 9.22], [1.62, 1.62, 11.53], [3.24, 0.0, 11.53], [0.0, 0.0, 13.82], [1.62, 1.62, 13.82], [1.62, 1.62, 16.09], [0.0, 0.0, 16.14], [0.0, 0.0, 18.49], [1.62, 1.62, 18.32], [0.0, 0.0, 41.19], [1.62, 1.62, 40.49], [1.62, 0.0, 39.54], [0.0, 1.62, 38.62], [1.62, 0.0, 37.76], [1.62, 1.62, 36.77], [0.0, 0.0, 36.07], [1.62, 1.62, 34.27], [0.0, 0.0, 33.55], [0.0, 1.62, 32.47], [1.62, 0.0, 31.76], [0.0, 1.62, 29.95], [1.62, 0.0, 29.24], [1.62, 1.62, 28.26], [0.01, 0.0, 27.37], [1.62, 1.62, 26.48], [1.62, 0.0, 25.5], [0.0, 1.62, 24.79], [1.62, 0.0, 22.99], [0.0, 1.62, 22.28], [0.0, 0.0, 21.16], [1.62, 1.62, 20.5]], "largest_force_eV_per_A": 0.01}, "notes_on_the_results": {"warnings": ["Another arrangement ties with the reported one, so its values could have come first.", "The comparison with measurements was made on an earlier build than this pair's runs, and wasn't repeated on theirs."]}, "run_times": ["structure search with the learned potential PET-MAD and D3 (34 atoms): 82 s on 16 vCPUs (AMD EPYC).", "r²SCAN+rVV10 relaxation of a slab in our DFT code, 7 runs (12 to 34 atoms): 35 to 129 s each on 16 vCPUs (AMD EPYC, Intel Xeon).", "r²SCAN+rVV10 single point of a slab in our DFT code, 7 runs (12 to 34 atoms): 9 to 45 s each on 16 vCPUs (AMD EPYC).", "structure search with the learned potential PET-MAD and D3 (34 atoms): 86 s on 16 vCPUs (AMD EPYC).", "r²SCAN+rVV10 single point of a slab in our DFT code, 7 runs (12 to 34 atoms): 15 to 305 s each on 8 vCPUs (AMD EPYC, Intel Xeon).", "r²SCAN+rVV10 relaxation of a slab in our DFT code, 4 runs (22 to 34 atoms): 84 to 152 s each on 8 vCPUs (AMD EPYC, Intel Xeon).", "energies of bare slabs, with their faces cut and relaxed, in the learned potential PET-MAD with D3, 2 runs (22 atoms): 16 to 22 s each on 4 vCPUs (AMD EPYC)."]}